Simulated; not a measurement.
{"formula": "Ca5Ni15B4", "space_group": "P6_3/mmc", "property": "relaxed structure and formation energy", "method": {"name": "r²SCAN", "program": "dft", "known_error": "On alloys and other crystals with few anions or none in our tests, it missed measured formation enthalpies by 0.05 eV per atom and volumes by 1.5% on average. Its competing phases and elements may have used any of our builds. Put on one zero, their energies agreed within 0.13 meV per atom in nine of ten, but about one magnetic run in fifty ended in another state."}, "notes": ["A learned potential took the relaxation's first steps, and DFT finished it. No distortion of lower symmetry was looked for, except any that an order of spins or orbitals brings, so the crystal may be unstable against one.", "The hull is built from a list of measured and predicted phases of these elements, in the same method. Most of those were relaxed by a learned potential and then loosely by DFT, which in a few left the potential's cell as it was.", "In our tests the cohesive energies of 22 transition metals missed by 0.4 eV per atom on average, and a compound carries its elements' errors in proportion.", "The states at the Fermi level are averaged over about 0.1 eV.", "A label such as Ca1 counts that element's sites, in the structure's order.", "The formation energy is relative to fcc Ca, ferromagnetic fcc Ni and α-rhombohedral B.", "Our list of phases has no other structure of this formula, so none was compared.", "This is the lowest state found from eight collinear starts."], "structure": {"cell": {"a": 5.05, "c": 27.585}, "sites": [["Ca", "2c", "1/3", "2/3", 0.25], ["Ca", "4f", "1/3", "2/3", 0.0185], ["Ca", "4f", "1/3", "2/3", 0.1313], ["Ni", "2a", 0, 0, 0], ["Ni", "2b", 0, 0, 0.25], ["Ni", "2d", "1/3", "2/3", 0.75], ["Ni", "12k", 0.1639, 0.3278, 0.578], ["Ni", "12k", 0.1673, 0.3346, 0.6777], ["B", "4e", 0, 0, 0.1284], ["B", "4f", "1/3", "2/3", 0.6267]], "relaxed_in": "r²SCAN", "before_relaxation": {"source": "a measured one from the Crystallography Open Database", "space_group": "P6_3/mmc", "cell": {"a": 5.115, "c": 27.946}, "sites": [["Ca", "2c", "1/3", "2/3", 0.25], ["Ca", "4f", "1/3", "2/3", 0.0188], ["Ca", "4f", "1/3", "2/3", 0.1314], ["Ni", "2a", 0, 0, 0], ["Ni", "2b", 0, 0, 0.25], ["Ni", "2d", "1/3", "2/3", 0.75], ["Ni", "12k", 0.1642, 0.3284, 0.5781], ["Ni", "12k", 0.1675, 0.335, 0.6778], ["B", "4e", 0, 0, 0.1288], ["B", "4f", "1/3", "2/3", 0.6263]]}}, "values": {"formation_energy_eV_per_atom": -0.298, "energy_above_hull_meV_per_atom": 0, "cohesive_energy_eV_per_atom": 4.67, "band_gap_eV": 0.0, "states_at_fermi_level_per_eV_per_atom": 0.38, "unenhanced_sommerfeld_coefficient_mJ_per_K2_per_mol_of_atoms": 0.9, "density_g_per_cm3": 6.13, "volume_Å3_per_atom": 12.69, "magnetic_order": "none", "dimensions_of_bonding": 3, "is_polar": false, "nearest_neighbours_Å": {"Ni–B": 2.0, "Ni–Ni": 2.47, "Ca–Ni": 2.83}, "neighbours": {"Ca1": "18 Ni (6 at 2.92 and 12 at 3.22 Å) and 2 Ca at 3.27 Å", "Ca2": "12 Ni (3 at 2.96, 6 at 3.01 and 3 at 3.05 Å) and 4 Ca (3 at 3.09 and 1 at 3.11 Å)", "Ca3": "12 Ni (6 at 2.83 and 6 at 2.92 Å), 6 B at 2.92 Å and 2 Ca at 3.11 and 3.27 Å", "Ni1": "6 Ni at 2.59 Å and 6 Ca at 2.96 Å [icosahedron]", "Ni2 and Ni3": "9 Ni (6 at 2.47 and 3 at 2.92 Å) and 3 Ca at 2.92 Å", "Ni4": "2 B at 2.00 Å (94° apart), 6 Ni at 2.48 to 2.75 Å and 5 Ca (2 at 2.92, 2 at 3.01 and 1 at 3.05 Å)", "Ni5": "2 B at 2.00 and 2.02 Å (93° apart), 7 Ni at 2.47 to 2.75 Å and 4 Ca (2 at 2.83 and 2 at 3.22 Å)", "B1 and B2": "6 Ni at 2.00 to 2.02 Å and 3 Ca at 2.92 Å"}, "lowest_mixture_of_other_formulas": [{"formula": "CaNi4B", "space_group": "P6/mmm", "share_of_atoms": 0.5, "formation_energy_eV_per_atom": -0.279, "structure_is_from": "the Materials Project"}, {"formula": "Ca3Ni7B2", "space_group": "R-3m", "share_of_atoms": 0.5, "formation_energy_eV_per_atom": -0.316, "structure_is_from": "the Materials Project"}], "energy_above_that_mixture_meV_per_atom": 0}, "measured": ["Measured at an unlisted temperature: a = 5.115 Å and c = 27.946 Å (Jung and Weltzer, Zeitschrift für Kristallographie 196, 169, 1991; COD 8103488). The relaxed volume is 3.8% smaller. In the measured cell, the relaxed fractional coordinates put every atom within 0.02 Å of its measured place.", "Measured: volume 13.19 Å³/atom (diffraction)."], "notes_on_the_results": {"notes": ["The relaxed crystal is itself among the listed phases, one from the Materials Project, and the Materials Project or the COD lists a sample in its space group."]}, "run_times": {"relaxation_and_ground_state": ["The learned potential PET-OMat, first guess at the structure, which DFT may not use (48 atoms): 12 s on 4 vCPUs (AMD EPYC).", "r²SCAN single point, 12 runs: from 19 s (48 atoms, 96 k-points, light settings) to 10 min (96 atoms, 48 k-points, spin-polarised, light settings) on 16 vCPUs, summing to 25 min.", "r²SCAN relaxation (48 atoms, 128 k-points, 4 steps): 44 s on 16 vCPUs (AMD EPYC).", "r²SCAN single point with band energies (48 atoms, 128 k-points, bands at 66 k-points): 79 s on 16 vCPUs (AMD EPYC).", "Together these used 7.2 vCPU-hours."]}}